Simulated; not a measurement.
{"formula": "Ag2PaF8", "space_group": "Fmm2", "property": "relaxed structure and formation energy", "method": {"name": "r²SCAN", "program": "dft", "known_error": "On compounds of Pa to Cm in our tests, with or without rVV10, it missed over 50 measured formation enthalpies by 0.07 to 0.08 eV per atom and 147 volumes by 2.2% on average. Its competing phases and elements may have used any of our builds. Put on one zero, their energies agreed within 0.13 meV per atom in nine of ten, but about one magnetic run in fifty ended in another state."}, "notes": ["A learned potential took the relaxation's first steps, and DFT finished it. No distortion of lower symmetry was looked for, except any that an order of spins or orbitals brings, so the crystal may be unstable against one.", "The values with spin–orbit coupling rest on a further run, with no atom moved and the spins started along c. All the others leave it out. With Pa to Cm we haven't tested the coupling's effect on the formation energy against measurement, and it can differ much between functionals and between programs.", "The hull is built from a list of measured and predicted phases of these elements, in the same method. Most of those were relaxed by a learned potential and then loosely by DFT, which in a few left the potential's cell as it was.", "In our tests the cohesive energies of 22 transition metals missed by 0.4 eV per atom on average, and a compound carries its elements' errors in proportion.", "In our tests the cohesive energies of Th to Cm missed by up to 1 eV per atom.", "A label such as Ag1 counts that element's sites, in the structure's order.", "The formation energy is relative to fcc Ag, tetragonal Pa and F₂ molecules.", "Our list of phases has no other structure of this formula, so none was compared.", "Few compounds of Pa have been made, so a missing competing phase is likelier than usual.", "Protactinium has no stable isotope, so this crystal is radioactive.", "Without a U, r²SCAN can turn an insulating oxide or halide with moments into a metal.", "r²SCAN can give a metal moments that are too large, or that the real one lacks, and can choose the wrong order."], "caution": "Some of these results are doubtful; see the notes after them.", "values": {"formation_energy_eV_per_atom": -2.798, "energy_above_hull_meV_per_atom": 0, "cohesive_energy_eV_per_atom": 4.54, "band_gap_eV": 0.0, "states_at_fermi_level_per_eV_per_atom": 0.07, "unenhanced_sommerfeld_coefficient_mJ_per_K2_per_mol_of_atoms": 0.16, "density_g_per_cm3": 5.93, "volume_Å3_per_atom": 15.23, "magnetic_order": "ferromagnetic", "kind_of_order_is_decided_in_this_method": false, "net_moment_μB_per_formula_unit": 1.0, "formation_energy_with_spin_orbit_eV_per_atom": -2.809, "band_gap_with_spin_orbit_eV": 0.0, "states_at_fermi_level_with_spin_orbit_per_eV_per_atom": 0.07, "dimensions_of_bonding": 3, "is_polar": true, "nearest_neighbours_Å": {"Pa–F": 2.12, "Ag–F": 2.15}, "neighbours": {"Ag1": "8 F at 2.24 to 2.80 Å", "Ag2": "6 F (2 at 2.15, 2 at 2.20 and 2 at 2.71 Å) [AgF₆ octahedron, uneven bonds, angles 81 to 96°]", "Pa": "8 F (6 at 2.12 to 2.18 and 2 at 2.45 Å) [PaF₈ triangular dodecahedron]", "F1": "1 Pa at 2.16 Å and 2 Ag at 2.54 and 2.71 Å", "F2": "1 Pa at 2.12 Å and 1 Ag at 2.32 Å", "F3": "2 Ag at 2.15 and 2.24 Å and 1 Pa at 2.45 Å", "F4": "1 Pa at 2.18 Å and 2 Ag at 2.20 and 2.80 Å"}, "shortest_distances_of_other_pairs_Å": {"Ag–Pa": 3.65, "Ag–Ag": 3.94}, "lowest_mixture_of_other_formulas": [{"formula": "Ag2PaF7", "space_group": "P-1", "share_of_atoms": 0.455, "formation_energy_eV_per_atom": -2.934, "structure_is_from": "our own calculations"}, {"formula": "AgF2", "space_group": "Pbca", "share_of_atoms": 0.273, "formation_energy_eV_per_atom": -1.328, "structure_is_from": "the Materials Project"}, {"formula": "PaF5", "space_group": "I-42d", "share_of_atoms": 0.273, "formation_energy_eV_per_atom": -4.028, "structure_is_from": "our own calculations"}], "energy_above_that_mixture_meV_per_atom": -3}, "structure": {"cell": {"a": 7.279, "b": 8.042, "c": 11.449}, "sites": [["Ag", "4a", 0, 0, 0], ["Ag", "4a", 0, 0, 0.3445], ["Pa", "4a", 0, 0, 0.6632], ["F", "8c", 0, 0.1666, 0.8115], ["F", "8c", 0, 0.2404, 0.5878], ["F", "8d", 0.1927, 0, 0.4873], ["F", "8d", 0.2083, 0, 0.2058]], "relaxed_in": "r²SCAN", "before_relaxation": {"source": "a guess, made by putting other elements into another crystal's structure, and relaxing or resizing it with learned potentials", "space_group": "Fmm2", "cell": {"a": 7.254, "b": 8.061, "c": 11.419}, "sites": [["Ag", "4a", 0, 0, 0], ["Ag", "4a", 0, 0, 0.3433], ["Pa", "4a", 0, 0, 0.6618], ["F", "8c", 0, 0.1646, 0.8114], ["F", "8c", 0, 0.2419, 0.5872], ["F", "8d", 0.1933, 0, 0.4867], ["F", "8d", 0.208, 0, 0.2027]]}}, "notes_on_the_results": {"notes": ["The states at the Fermi level are averaged over about 0.1 eV. Its bands overlap so little that this average may be what gives it most of them, so they and the Sommerfeld coefficient are only rough.", "Through its 8 F, Ag1 shares edges with 1 Ag and 3 Pa, and corners with 4 Ag and 2 Pa. Through its 6 F, Ag2 shares edges with 1 Ag and 1 Pa, and corners with 4 Ag (Ag–F–Ag 114 to 134°) and 4 Pa. Through its 8 F, Pa shares edges with 4 Ag, and corners with 6 Ag.", "The relaxed crystal is itself among the listed phases, one built by analogy with a form of Cu₂PaF₈.", "The magnetic order is undecided, since the lowest states are too close to rank with confidence.", "Any gap is under 0.05 eV, as the valence and conduction bands touch or nearly do. They are at most 0.03 eV apart.", "With spin–orbit coupling any gap is at most 0.02 eV."]}, "run_times": {"relaxation_and_ground_state": ["The learned potential PET-MAD, first guess at the structure, which DFT may not use (11 atoms): 13 s on 4 vCPUs (AMD EPYC).", "r²SCAN single point, 7 runs (11 atoms): from 25 s (189 k-points, light settings) to 44 s (192 k-points, spin-polarised, light settings) on 4 vCPUs (Intel Xeon), summing to 4.5 min.", "r²SCAN single point, 12 runs (spin-polarised): from 8 s (22 atoms, 96 k-points, light settings) to 81 s (44 atoms, 48 k-points, light settings) on 16 vCPUs, summing to 7.1 min.", "r²SCAN relaxation (11 atoms, 245 k-points, spin-polarised, 7 steps): 15 s on 16 vCPUs (AMD EPYC).", "r²SCAN single point with band energies, 4 runs (11 atoms, 576 k-points, spin-polarised): from 11 s (bands at 11 k-points) to 87 s (bands at 727 k-points) on 16 vCPUs, summing to 2.9 min.", "r²SCAN single point with density of states (11 atoms, 128 k-points, 1,024-point k-mesh for the density of states, spin-polarised): 16 s on 16 vCPUs (AMD EPYC).", "r²SCAN+SOC single point with density of states (11 atoms, 128 k-points, 1,024-point k-mesh for the density of states): 73 s on 16 vCPUs (AMD EPYC).", "r²SCAN+SOC single point with band energies (11 atoms, 128 k-points, bands at 19 k-points): 25 s on 16 vCPUs (Intel Xeon).", "Together these used 3.5 vCPU-hours."]}}